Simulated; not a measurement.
{"formula": "Dy4GaSbS9", "space_group": "Aea2", "property": "the gap in a hybrid whose share of exact exchange follows the crystal's screening", "method": {"name": "a dielectric-dependent hybrid, starting from the crystal as relaxed in r²SCAN", "program": "dft", "run_in": "DD-r²SCANH", "in_general": "DD-r²SCANH is r²SCAN with a share 1/ε∞ of exact exchange at every range. Elements beyond Ni bring spin–orbit coupling, except beside some lanthanides. Zero-point motion, narrowing wide gaps by up to 1 eV, is omitted. Allowing for both, over 39 solids (Riemelmoser et al., 2026, Nat. Commun. 17, 8323) its mean error was 0.1 eV for gaps under 4.5 eV and 0.4 above. HSE06 rivals it only below 2 eV. The DFT code gives the permittivity and the levels, and our own scripts find the band edges among them.", "caveats": ["This hybrid has no fitted number, but its authors chose r²SCAN as its base by agreement with measured band gaps, and this crystal may have been among those compared.", "Our PAW files hold the 4f electrons of Dy in the core, as those of a trivalent ion, so its 4f moments and levels are left out unless a method treats that shell by name."]}, "notes": ["The DFT code calculated the crystal as relaxed in r²SCAN, with no atom moved, in the dielectric-dependent hybrid DD-r²SCANH, which here is r²SCAN with 13.9% exact exchange at every range.", "The 4f electrons of Dy are held in the core, so this is the gap between the other bands, and any 4f level inside it is missed. The hybrid's stated error wasn't measured on such crystals.", "The DFT code can't include spin–orbit coupling with that core, and with Sb present the coupling may narrow the gap, by anything from next to nothing to some tenths of an eV or more."], "structure": {"cell": {"a": 13.488, "b": 13.842, "c": 14.099}, "sites": [["Dy", "8b", 0.0995, 0.1716, 0], ["Dy", "8b", 0.1039, 0.1093, 0.4534], ["Dy", "8b", 0.1865, 0.1659, 0.719], ["Dy", "8b", 0.1883, 0.3902, 0.4919], ["Ga", "8b", 0.0903, 0.3947, 0.2272], ["Sb", "8b", 0.1141, 0.4204, 0.7634], ["S", "4a", 0, 0, 0.0081], ["S", "4a", 0, 0, 0.6341], ["S", "8b", 0.014, 0.1928, 0.8197], ["S", "8b", 0.0695, 0.254, 0.575], ["S", "8b", 0.0819, 0.0945, 0.257], ["S", "8b", 0.0996, 0.4093, 0.9366], ["S", "8b", 0.1886, 0.3005, 0.1322], ["S", "8b", 0.1968, 0.4866, 0.316], ["S", "8b", 0.2442, 0.2321, 0.3873], ["S", "8b", 0.2464, 0.0578, 0.0713]], "relaxed_in": "r²SCAN", "starting_structure": "a measured one from the Crystallography Open Database"}, "values": {"band_gap_by_DD-r²SCANH_in_eV": 3.41, "excess_of_the_least_direct_gap_over_the_band_gap_by_DD-r²SCANH_in_eV": 0.04, "electronic_permittivity_by_r²SCAN": 7.2}, "notes_on_the_results": {"notes": ["That share is the inverse of the electronic permittivity, which by perturbation theory in r²SCAN is 7.20, the mean of the principal values 6.81, 7.17 and 7.63.", "Band gap in DD-r²SCANH, without spin–orbit coupling: 3.41 eV, indirect, from a point near k = (0.35, 0.03, 0) to the zone-boundary point k = (0, 0, 1). The least direct gap is 3.45 eV, at a point near k = (0.28, 0.04, 0.06). Here k is in the reciprocal axes of the conventional cell."]}, "run_times": {"this_calculation": ["r²SCAN DFPT permittivity and Born charges with their ground state (60 atoms, 16 k-points, 144-point k-mesh for the field's response in a reduced basis): 62 min on 32 vCPUs (Intel Xeon).", "r²SCAN-based global hybrid single point with band energies (60 atoms, 4 k-points, bands at 6 k-points): 13 min on 32 vCPUs (AMD EPYC).", "Together these used 40 vCPU-hours."]}}